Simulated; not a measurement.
{"formula": "Ni2MnGe", "space_group": "Fm-3m", "property": "surface energy and work function", "of": {"face": "(1 0 0)", "terminations": ["2 Ni, with MnGe at 1.44 Å beneath it as cut", "MnGe, with 2 Ni at 1.44 Å beneath it as cut"]}, "method": {"name": "r²SCAN on a slab", "program": "dft", "known_error": "In our r²SCAN tests on four faces of Fe and Ni, work functions were 0.25 to 1.0 eV too low, and Fe's mean surface energy matched measurement; other magnets' are untested."}, "notes": ["The slab was started in the crystal's magnetic order, and no other was tried at the face.", "The surface stress is rough: in our test on one face of a metal, it went from 0.8 to 1.9 N/m with the mesh and the thickness.", "The moments are sizes, for each element's outermost atoms, however deep those lie. Each is within a sphere whose radius is about 0.4 of its atom's shortest bond, so a change in that bond at the face changes the value by that alone.", "The cut breaks 24.1 Ni–Ge (2.50 Å), 24.1 Ni–Mn (2.50 Å), 12.0 Mn–Ge (2.88 Å) and 12.0 Ni–Ni (2.88 Å) bonds per nm², for the two new faces together.", "The slab's two sides differ, so its energy and stress are their means, and any pair of numbers is in the order of the terminations.", "The slab is bare and stoichiometric. A learned potential (PET-OMat) chose its cut and starting positions, from which r²SCAN relaxed it, with its middle held. A reconstruction may have been missed, and no other thickness was tried.", "The remaining notes are on the crystal's structure and ground state.", "r²SCAN can give a metal moments that are too large, or that the real one lacks, and can choose the wrong order."], "values": {"mean_surface_energy_J_per_m2": 1.83, "work_function_eV": [4.52, 3.92], "mean_tensile_surface_stress_averaged_over_directions_N_per_m": 2.7, "outer_atoms_move_out_from_slab_middle_A": [{"Ni": -0.11}, {"Mn": 0.08, "Ge": -0.05}], "moment_within_spheres_of_topmost_atoms_μB": [{"Ni": 0.58, "Mn": 3.57}, {"Ni": 0.29, "Mn": 4.1}], "their_moment_within_spheres_in_the_crystal_μB": [{"Ni": 0.31, "Mn": 3.68}, {"Ni": 0.31, "Mn": 3.68}]}, "structure": {"cell": {"a": 5.767}, "sites": [["Ni", "8c", 0.25, 0.25, 0.25], ["Mn", "4a", 0, 0, 0], ["Ge", "4b", 0.5, 0.5, 0.5]], "relaxed_in": "r²SCAN", "starting_structure": "a calculated one from the Materials Project", "slab": {"atoms": 16, "thickness_A": 11.5, "surface_cell": {"a": 4.08, "b": 4.08, "gamma": 90.0}}}, "ground_state": {"method": "r²SCAN", "program": "dft", "energy_above_hull_meV_per_atom": 24, "magnetic_order": "ferromagnetic"}, "notes_on_the_results": {"notes": ["Another cut of this face gives 1.9 J/m²."]}, "run_times": {"this_property": ["The learned potential PET-OMat, first guess at the structure, which DFT may not use (4 atoms): 9 s on 4 vCPUs (Intel Xeon).", "The learned potential PET-OMat, screening and relaxations of candidate slabs, 3 runs (at most 96 atoms): from 23 s (1 face) to 60 s (7 faces) on 16 vCPUs, summing to 1.9 min.", "r²SCAN relaxation in a fixed cell, 5 runs (spin-polarised, cell with vacuum): from 22 s (16 atoms, 81 k-points, 4 steps) to 1.7 min (32 atoms, 54 k-points, 5 steps) on 16 vCPUs (AMD EPYC), summing to 4.5 min.", "r²SCAN single point, 7 runs (spin-polarised): from 34 s (16 atoms, 196 k-points, cell with vacuum) to 1.8 min (32 atoms, 98 k-points, cell with vacuum) on 16 vCPUs (AMD EPYC), summing to 7.9 min.", "r²SCAN single point, 3 runs (4 atoms, spin-polarised): from 67 s (4,508 k-points) to 2.1 min (4,480 k-points) on 4 vCPUs (AMD EPYC), summing to 4.3 min.", "Together these used 4.1 vCPU-hours.", "These runs were for 5 cuts of its faces together."]}}